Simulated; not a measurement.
{"material": "amorphous SiO₂/largely crystalline HfO₂ with an oxide layer of 50% Gd and 50% P", "family": "dipole layers between amorphous silica and largely crystalline hafnia", "design": {"dopant": "P", "codopant": "Gd", "share": 50}, "added_cations_1e14_per_cm2": {"Gd": 3.63, "P": 3.63}, "method": "Learned potentials made this structure. NEP89 quenched the two films, and PET-MAD relaxed them, and then, with every mass set to 25 u, melted the middle of the stack at 5000 K, held it at 3200 K for 4.5 ps, cooled it to 1400 K in 9 ps and then to 100 K, and relaxed it. r²SCAN in VASP at 420 eV (PAW, Γ point, dipole correction) then relaxed it for up to 12 steps, towards 0.12 eV/Å. Atoms tagged 0 stayed where the potentials put them, and those tagged 2 moved as one body. A threshold shift is the vacuum step of a blank, which is the same stack with a layer of HfO₂, less this stack's. The learned potential is poor for open 4f shells, so it melted Y in place of Gd, and only the DFT relaxation tells the two apart. There Gd is trivalent, with its 4f electrons held in the core, so their levels are left out of the gap. In trials with P alone, no chain of bonds joined the silica to the hafnia in 3 of 16 cells. The shift of such a cell is that of two separate faces with the oxide between them, and not of a bonded gate stack. Our DFT code has no PAW file of Eu, Gd or Yb with 4f in the core, so VASP calculated these cells. The undoped ones are our DFT code's.", "check_against_measurements": "This method missed its check: for six elements, differences between mean shifts were 0.32 V off, where 0.25 was allowed and predicting no change gives 0.44. That supports a large change's direction, and not its size. The other quantities are unchecked. Measured with Gd alone, in other stacks: about −0.35 V from a cap of unknown dose, though +0.11 V without the gate's silicon overlayer (Caraveo-Frescas et al., Applied Physics Letters, 2012). No measured shift was compared for P.", "limits": "There is no silicon channel, gate metal or fixed charge, and the layer was put at the interface by hand. The potentials have no explicit long-range electrostatics. PET-MAD's energies favour large dipoles more than r²SCAN's do, so it probably exaggerates differences between layers. The slab's free faces can set its gap. The melt's height is fixed by an assumed volume for each oxide, which the added thickness mostly repeats.", "note": "This is one small glass. Its step scatters from glass to glass by 0.6 to 1.2 V, depending on the layer, so only the mean of many is a prediction. A state's shares are of its weight inside VASP's PAW spheres, and another division would give other shares.", "zero_of_the_shifts": "The blank only adds HfO₂ to HfO₂, which should shift nothing, yet its vacuum step lies 0.26 ± 0.05 V from that of the stack with no layer, for an unknown cause. So the zero of these shifts is unsure by about that much, and those from the blank were mostly more negative than the measured ones.", "threshold_shift_of_all_cells_V": {"mean": -0.364, "standard_error": 0.089, "cells": 127, "mean_from_the_stack_with_no_layer": -0.092}, "r2SCAN": {"vacuum_step_hafnia_less_silica_eV": -1.645, "slab_gap_eV": 4.036, "highest_filled_state_shares": {"O": 0.9, "Si": 0.0, "Hf": 0.03, "P": 0.0, "Gd": 0.07}, "lowest_empty_state_shares": {"O": 0.14, "Si": 0.0, "Hf": 0.86, "P": 0.0, "Gd": 0.0}, "threshold_shift_V": 0.052, "largest_force_left_eV_per_angstrom": 0.676, "dopants": {"Gd": {"effective_coordination_number": 5.16, "oxygen_bond_angstrom": 2.296, "share_of_its_oxygens_on_Si": 0.0, "share_of_its_oxygens_on_Hf": 0.65}, "P": {"effective_coordination_number": 3.92, "oxygen_bond_angstrom": 1.539, "share_of_its_oxygens_on_Si": 0.12, "share_of_its_oxygens_on_Hf": 0.44}}, "Si_O_Si_bridges": 47, "oxygens_on_one_Si": 2, "O_O_bonds": 0}, "structure_from_the_learned_potentials": {"cell_angstrom": [10.5, 10.5, 30.0], "elements": "O O O Si O Si O Si O O O Si Si O Si O Si O O Si O O O Si Si O O O Si Si O Si O Si O Si O Si O Si O O Si O Si O O O O Si O O O O O O O O O O Si O Si O Si O O O O O Si O O O O O Hf O Hf Hf Hf Hf O O O O Hf O O Hf O O Hf O O Hf O O Hf O O O Hf O O O O Hf O Hf Hf O O O Hf O Hf O Hf O Hf O O Hf O O O O O O O O O O Hf Hf O Hf O Hf O O Hf O O P O P O O Gd O O O Gd P P Gd O O O Gd O O O O O O", "tags": "000101100101110000010110110111000110101010011011010010101100001101010001111121112211212122222212221121112121221222111212111222212112112122122112111111111111111111111111", "positions_angstrom": [[5.747, 2.725, 7.724], [1.735, 3.892, 5.755], [0.318, 4.396, 7.902], [6.278, 3.068, 9.175], [6.294, 5.914, 7.584], [4.825, 3.938, 11.553], [1.515, 3.597, 10.082], [0.259, 4.372, 6.274], [9.318, 0.576, 5.494], [7.994, 5.685, 12.322], [5.131, 6.697, 5.488], [9.781, 8.904, 11.32], [0.686, 4.88, 9.469], [2.749, 1.648, 12.258], [8.843, 1.992, 6.154], [10.344, 5.91, 5.871], [7.461, 5.685, 8.686], [9.013, 8.357, 6.134], [1.593, 8.544, 7.858], [6.682, 9.15, 11.125], [6.5, 4.325, 5.533], [5.692, 9.028, 9.838], [10.118, 10.275, 12.165], [5.953, 2.95, 6.135], [1.596, 7.944, 9.361], [6.389, 7.85, 12.07], [3.918, 0.04, 8.72], [10.102, 5.234, 10.722], [9.591, 5.92, 12.152], [4.268, 8.962, 9.077], [9.634, 3.344, 5.664], [9.035, 6.769, 6.336], [1.346, 0.962, 8.526], [1.947, 2.955, 11.548], [3.19, 3.167, 14.232], [6.416, 5.857, 5.955], [0.392, 8.674, 10.158], [2.049, 9.017, 6.375], [6.78, 1.783, 9.999], [10.226, 0.905, 8.557], [7.035, 6.424, 10.039], [4.352, 7.884, 7.827], [3.193, 3.701, 6.483], [1.465, 6.315, 9.331], [6.684, 6.322, 11.624], [0.735, 9.336, 5.518], [3.043, 8.374, 9.994], [5.425, 5.38, 12.01], [9.304, 1.963, 7.723], [6.809, 1.603, 11.621], [8.743, 6.346, 7.908], [9.842, 10.011, 7.83], [0.437, 2.464, 12.064], [4.4, 3.028, 5.57], [8.269, 9.092, 10.718], [3.531, 5.275, 6.964], [5.05, 3.788, 9.952], [3.214, 4.013, 11.803], [7.236, 1.981, 5.819], [2.794, 10.474, 6.483], [9.833, 9.723, 6.23], [7.792, 6.409, 5.38], [9.826, 1.322, 11.67], [8.343, 1.823, 12.153], [3.943, 6.858, 6.591], [9.785, 1.155, 10.066], [7.516, 4.09, 9.003], [9.862, 7.528, 12.181], [2.828, 7.73, 5.777], [3.059, 2.506, 7.606], [2.815, 0.906, 7.835], [6.393, 0.055, 11.9], [4.901, 6.546, 15.901], [1.264, 6.054, 15.298], [0.652, 2.725, 18.693], [0.47, 0.133, 18.841], [0.471, 5.599, 24.189], [2.213, 2.894, 20.876], [7.63, 1.64, 20.5], [0.458, 1.556, 20.402], [2.222, 8.264, 23.085], [7.47, 5.6, 24.189], [9.258, 2.808, 20.929], [7.093, 10.354, 19.833], [7.471, 6.852, 22.606], [2.855, 5.611, 17.668], [9.22, 8.263, 23.088], [2.296, 9.456, 17.358], [7.468, 4.128, 22.802], [5.717, 3.012, 23.092], [0.469, 9.379, 22.802], [9.219, 4.452, 24.617], [7.472, 0.348, 24.195], [7.468, 1.602, 22.614], [3.842, 9.071, 15.226], [0.47, 0.347, 24.196], [5.725, 9.701, 24.617], [2.22, 4.45, 24.619], [2.078, 4.265, 18.906], [9.33, 0.257, 20.746], [7.473, 9.381, 22.798], [5.658, 8.073, 20.949], [7.34, 6.478, 20.368], [8.126, 5.098, 19.334], [5.715, 1.644, 24.568], [9.184, 7.718, 20.898], [2.218, 6.892, 24.557], [0.582, 6.717, 20.459], [5.72, 6.895, 24.559], [3.969, 5.6, 24.188], [3.854, 1.63, 20.533], [3.967, 4.127, 22.799], [9.218, 9.699, 24.62], [9.222, 1.642, 24.568], [9.201, 9.304, 19.389], [7.438, 7.86, 18.858], [3.702, 7.942, 16.774], [2.218, 1.64, 24.57], [5.34, 10.324, 15.418], [5.718, 4.454, 24.614], [2.171, 9.409, 19.355], [5.565, 5.527, 20.355], [4.213, 10.459, 19.507], [2.218, 3.01, 23.094], [0.47, 6.852, 22.604], [3.97, 6.852, 22.604], [2.223, 9.698, 24.615], [7.006, 1.006, 16.317], [9.222, 6.893, 24.561], [3.869, 7.921, 18.941], [2.204, 8.03, 20.973], [0.47, 1.6, 22.612], [2.373, 5.519, 20.5], [4.171, 1.106, 16.886], [9.218, 3.012, 23.093], [4.018, 6.654, 20.539], [3.967, 1.601, 22.612], [5.723, 8.264, 23.085], [0.319, 5.289, 19.077], [3.972, 0.347, 24.195], [3.975, 9.38, 22.801], [5.762, 2.382, 20.922], [5.714, 9.132, 19.191], [0.47, 4.127, 22.802], [6.73, 9.092, 14.807], [4.003, 2.566, 17.238], [8.555, 9.987, 17.558], [10.28, 5.7, 15.112], [4.43, 0.987, 14.002], [9.941, 4.478, 15.994], [9.359, 3.917, 18.059], [3.899, 2.795, 18.808], [5.757, 2.73, 12.197], [10.218, 5.287, 13.531], [7.022, 7.515, 16.016], [8.286, 0.956, 17.115], [3.08, 1.696, 13.843], [3.312, 4.901, 15.626], [8.121, 1.917, 18.401], [9.568, 1.486, 16.461], [9.188, 6.757, 15.38], [1.268, 0.932, 16.732], [2.13, 0.393, 20.75], [2.501, 2.969, 16.891], [0.437, 8.167, 19.12], [5.5, 8.942, 17.177], [1.96, 1.02, 14.634], [4.918, 3.57, 16.608]]}, "structure_after_r2SCAN": {"cell_angstrom": [10.5, 10.5, 30.0], "elements": "O O O Si O Si O Si O O O Si Si O Si O Si O O Si O O O Si Si O O O Si Si O Si O Si O Si O Si O Si O O Si O Si O O O O Si O O O O O O O O O O Si O Si O Si O O O O O Si O O O O O Hf O Hf Hf Hf Hf O O O O Hf O O Hf O O Hf O O Hf O O Hf O O O Hf O O O O Hf O Hf Hf O O O Hf O Hf O Hf O Hf O O Hf O O O O O O O O O O Hf Hf O Hf O Hf O O Hf O O P O P O O Gd O O O Gd P P Gd O O O Gd O O O O O O", "tags": "000101100101110000010110110111000110101010011011010010101100001101010001111121112211212122222212221121112121221222111212111222212112112122122112111111111111111111111111", "positions_angstrom": [[5.747, 2.725, 7.724], [1.735, 3.892, 5.755], [0.318, 4.396, 7.902], [6.3, 3.039, 9.176], [6.294, 5.914, 7.584], [4.824, 3.809, 11.574], [1.463, 3.616, 10.106], [0.259, 4.372, 6.274], [9.318, 0.576, 5.494], [7.956, 5.772, 12.387], [5.131, 6.697, 5.488], [9.796, 8.826, 11.313], [0.656, 4.888, 9.451], [2.682, 1.3, 11.637], [8.843, 1.992, 6.154], [10.344, 5.91, 5.871], [7.461, 5.685, 8.686], [9.013, 8.357, 6.134], [1.593, 8.544, 7.858], [6.709, 9.081, 10.986], [6.5, 4.325, 5.533], [5.777, 9.113, 9.666], [10.007, 10.201, 12.178], [5.953, 2.95, 6.135], [1.632, 7.941, 9.367], [6.128, 7.813, 11.828], [3.918, 0.04, 8.72], [9.963, 5.238, 10.583], [9.567, 5.87, 12.06], [4.291, 8.977, 9.049], [9.634, 3.344, 5.664], [9.035, 6.769, 6.336], [1.346, 0.962, 8.526], [1.945, 2.797, 11.453], [3.054, 2.304, 13.829], [6.416, 5.857, 5.955], [0.44, 8.674, 10.177], [2.049, 9.017, 6.375], [6.82, 1.751, 9.99], [10.226, 0.905, 8.557], [7.035, 6.362, 10.055], [4.352, 7.884, 7.827], [3.193, 3.701, 6.483], [1.466, 6.312, 9.36], [6.607, 6.289, 11.613], [0.735, 9.336, 5.518], [3.09, 8.362, 9.984], [5.439, 5.248, 12.032], [9.304, 1.963, 7.723], [6.856, 1.536, 11.606], [8.743, 6.346, 7.908], [9.842, 10.011, 7.83], [0.479, 2.354, 12.116], [4.4, 3.028, 5.57], [8.294, 8.889, 10.665], [3.531, 5.275, 6.964], [5.053, 3.705, 9.974], [3.218, 3.809, 11.862], [7.236, 1.981, 5.819], [2.794, 10.474, 6.483], [9.833, 9.723, 6.23], [7.792, 6.409, 5.38], [9.828, 1.263, 11.688], [8.366, 1.832, 12.162], [3.943, 6.858, 6.591], [9.798, 1.115, 10.078], [7.516, 4.09, 9.003], [9.931, 7.454, 12.185], [2.828, 7.73, 5.777], [3.059, 2.506, 7.606], [2.815, 0.906, 7.835], [6.553, -0.046, 11.86], [4.72, 5.536, 15.294], [1.396, 5.368, 15.144], [0.442, 1.266, 17.919], [0.123, -1.312, 17.986], [0.228, 4.092, 23.329], [1.963, 1.379, 20.085], [7.381, 0.179, 19.69], [0.163, 0.047, 19.576], [1.979, 6.757, 22.225], [7.227, 4.093, 23.329], [9.024, 1.326, 20.107], [6.861, 8.927, 18.972], [7.228, 5.345, 21.746], [3.08, 4.088, 17.661], [8.977, 6.756, 22.228], [2.086, 8.362, 16.486], [7.225, 2.621, 21.942], [5.474, 1.505, 22.231], [0.226, 7.872, 21.942], [8.976, 2.945, 23.757], [7.228, -1.159, 23.335], [7.225, 0.094, 21.754], [3.823, 8.149, 14.168], [0.227, -1.16, 23.336], [5.482, 8.194, 23.757], [1.977, 2.943, 23.759], [1.882, 2.711, 18.463], [9.062, -1.22, 19.926], [7.23, 7.874, 21.938], [5.378, 6.613, 20.05], [7.065, 5.14, 19.542], [8.066, 3.844, 18.593], [5.472, 0.137, 23.708], [8.936, 6.354, 20.038], [1.975, 5.385, 23.697], [0.337, 5.307, 19.636], [5.477, 5.388, 23.699], [3.726, 4.093, 23.327], [3.633, 0.118, 19.753], [3.724, 2.62, 21.939], [8.975, 8.192, 23.76], [8.979, 0.135, 23.708], [8.955, 7.913, 18.497], [7.174, 6.512, 17.93], [3.552, 7.114, 15.725], [1.974, 0.133, 23.71], [5.296, 9.405, 14.536], [5.474, 2.947, 23.753], [1.89, 7.974, 18.459], [5.37, 4.127, 19.54], [3.989, 9.042, 18.704], [1.975, 1.502, 22.234], [0.227, 5.344, 21.744], [3.727, 5.345, 21.744], [1.98, 8.191, 23.755], [6.839, 0.039, 15.508], [8.979, 5.386, 23.701], [3.585, 6.637, 17.952], [1.978, 6.567, 20.057], [0.227, 0.093, 21.752], [2.038, 4.045, 20.012], [4.028, -0.075, 16.047], [8.975, 1.505, 22.233], [3.698, 5.13, 19.461], [3.724, 0.094, 21.752], [5.48, 6.757, 22.225], [0.239, 3.872, 18.265], [3.729, -1.16, 23.335], [3.732, 7.873, 21.941], [5.526, 0.881, 20.114], [5.427, 7.746, 18.366], [0.227, 2.62, 21.942], [6.799, 8.196, 14.23], [3.87, 1.316, 16.592], [8.244, 8.744, 16.66], [10.407, 5.082, 14.85], [4.304, 0.204, 13.235], [10.016, 3.709, 15.385], [9.218, 2.635, 17.251], [3.741, 1.335, 18.15], [5.753, 2.595, 12.216], [10.335, 5.034, 13.25], [7.095, 6.649, 15.522], [8.077, -0.248, 16.321], [2.969, 0.935, 13.194], [3.267, 3.862, 15.415], [7.94, 0.586, 17.667], [9.357, 0.323, 15.693], [9.366, 6.108, 15.291], [1.071, -0.179, 15.942], [1.853, -1.089, 19.842], [2.377, 1.781, 16.318], [0.192, 6.743, 18.255], [5.277, 8.012, 16.339], [1.848, 0.118, 13.822], [4.838, 2.35, 16.112]]}, "run_times": ["melt and quench of 2 cells with the learned potential PET-MAD, 64 runs (168 atoms): 2,026 to 5,715 s each on 4 vCPUs (AMD EPYC, Intel Xeon).", "r²SCAN relaxation in VASP, 127 runs (168 atoms): 1,042 to 12,945 s each on 16 vCPUs (AMD EPYC, Intel Xeon).", "HSE06 single point in VASP, 4 runs (168 atoms): 2,112 to 3,821 s each on 16 vCPUs (AMD EPYC)."]}